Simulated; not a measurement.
{"formula": "Ba2Ho(BO3)2Cl", "space_group": "P2_1/m", "property": "lattice thermal conductivity", "of": {"temperature_K": 300}, "method": {"name": "the phonons' Boltzmann equation with three-phonon, four-phonon and isotope scattering, and wave-like tunnelling between branches, on forces from r²SCAN", "program": "Our DFT code, phono3py 4.13 and FourPhonon 1.3, with our own scripts for the force constants", "known_error": "In our test of r²SCAN near 300 K on 44 crystals that are bonded in three dimensions, it lay typically 13% above single crystals' measured values and 50% above polycrystals', and one in ten was off by a factor of 2."}, "notes": ["The conductivity is a mean over directions, for the perfect lattice as it is at 0 K, whether or not that survives to this temperature.", "The force constants were fitted to the forces in 70 randomly displaced supercells, with Born charges found by perturbation theory in our DFT code with r²SCAN.", "The strongest bonds set the cubic forces' share, which says little of a loosely held atom.", "The carriers' medians are weighted by the heat that each mode carries, and that of the free path needn't be the product of the other two. These medians follow whichever modes still carry the heat, so more scattering can raise them.", "Branches are counted from the lowest at each wavevector.", "The phonons' mesh has 315 wavevectors, and a listed mode's share of the heat is that of all its equivalent wavevectors together. The modes nearest Γ also stand for the longer waves that the mesh misses, so their shares, and those of the lowest frequencies, depend on the mesh.", "Tunnelling between branches is in the conductivity, and is left out of the shares of the heat and of the medians.", "The 4f levels of Ho, which scatter phonons and hold heat in a real crystal, are left out.", "An element's sites are numbered in the order in which the structure lists them.", "Wavevectors q are in the reciprocal axes of the conventional cell.", "Our tests of these vibrations against measurement had no crystal with a partly filled 4f shell in the core.", "The remaining notes are on the crystal's structure and ground state.", "Ho is calculated as trivalent, with its 4f electrons held in the core, so their moment and levels are left out. Its PAW file is pslibrary's, regenerated with an added f projector that was set by agreement with VASP.", "The gap in r²SCAN is usually too narrow, but the 4f levels that are left out, above all Pr's and Tb's, can really lie inside a wide gap, and make the real one narrower still."], "values": {"conductivity_W_per_m_K": 1.4, "conductivity_by_axis_W_per_m_K": {"a": 1.6, "b": 1.6, "c": 1.2}, "principal_conductivities_W_per_m_K": [1.1, 1.6, 1.6], "isotopically_pure_conductivity_W_per_m_K": 1.5, "conductivity_in_100_nm_grains_W_per_m_K": 1.2, "conductivity_by_axis_within_one_100_nm_grain_W_per_m_K": {"a": 1.3, "b": 1.4, "c": 0.91}, "frequency_below_which_heat_is_carried_in_100_nm_grains_cm-1": {"50%": 49, "90%": 238}, "percent_of_heat_by_the_lowest_three_branches_in_100_nm_grains": 57, "lattice_thermal_diffusivity_mm2_per_s": 0.77, "isochoric_heat_capacity_MJ_per_m3_K": 1.88, "heat_carriers": {"median_free_path_nm": 16, "median_speed_km_per_s": 2.2, "median_lifetime_ps": 6.0, "percent_of_heat_capacity_that_carries_half_the_heat": 0.65}, "frequency_below_which_heat_is_carried_cm-1": {"50%": 44, "90%": 164}, "percent_of_heat_by_frequency_cm-1": {"0 to 50": 60, "50 to 100": 22, "100 to 150": 7, "150 to 200": 2, "200 to 250": 1, "250 to 300": 3, "over 300": 4}, "percent_of_heat_by_branch": {"1": 23, "2": 23, "3": 19, "4": 5, "5": 5, "6": 1, "7 to 72": 24}, "modes_that_carry_the_most_heat": [{"branch": 3, "at": "q = (0, 0, 1/5)", "equivalent_wavevectors": 2, "frequency_cm-1": 24, "speed_km_per_s": 4.1, "lifetime_ps": 26, "percent_of_heat": 4.1}, {"branch": 3, "at": "q = (0, 1/9, 0)", "equivalent_wavevectors": 2, "frequency_cm-1": 38, "speed_km_per_s": 5.0, "lifetime_ps": 12, "percent_of_heat": 3.4}, {"branch": 2, "at": "q = (0, 1/9, 1/5)", "equivalent_wavevectors": 4, "frequency_cm-1": 24, "speed_km_per_s": 2.8, "lifetime_ps": 22, "percent_of_heat": 3.2}, {"branch": 1, "at": "q = (0, 0, 1/5)", "equivalent_wavevectors": 2, "frequency_cm-1": 13, "speed_km_per_s": 2.1, "lifetime_ps": 76, "percent_of_heat": 3.2}, {"branch": 2, "at": "q = (0, 1/9, 0)", "equivalent_wavevectors": 2, "frequency_cm-1": 23, "speed_km_per_s": 3.2, "lifetime_ps": 27, "percent_of_heat": 3.1}, {"branch": 3, "at": "q = (1/7, 0, 0)", "equivalent_wavevectors": 2, "frequency_cm-1": 41, "speed_km_per_s": 4.9, "lifetime_ps": 10, "percent_of_heat": 3.1}, {"branch": 1, "at": "q = (1/7, 0, 0)", "equivalent_wavevectors": 2, "frequency_cm-1": 17, "speed_km_per_s": 2.2, "lifetime_ps": 46, "percent_of_heat": 2.8}, {"branch": 2, "at": "q = (1/7, 0, 0)", "equivalent_wavevectors": 2, "frequency_cm-1": 19, "speed_km_per_s": 2.8, "lifetime_ps": 23, "percent_of_heat": 2.2}], "heat_capacity_weighted_anharmonic_linewidth_percent_of_frequency": 3.7, "cubic_forces_at_classical_thermal_displacements_percent_of_harmonic": 14, "four_phonon_percent_of_heat_carrying_phonons_scattering": 13, "tunnelling_percent_of_conductivity": 20}, "structure": {"cell": {"a": 6.412, "b": 5.297, "c": 11.283, "beta": 96.17}, "sites": [["Ba", "2e", 0.0915, 0.25, 0.205], ["Ba", "2e", 0.3433, 0.25, 0.5757], ["Ho", "2e", 0.3484, 0.25, 0.9138], ["B", "2e", 0.6232, 0.25, 0.2733], ["B", "2e", 0.7898, 0.25, 0.9278], ["O", "2e", 0.4761, 0.25, 0.3531], ["O", "2e", 0.9938, 0.25, 0.9075], ["O", "4f", 0.2921, 0.5272, 0.764], ["O", "4f", 0.3255, 0.5303, 0.0649], ["Cl", "2e", 0.8513, 0.25, 0.5869]], "relaxed_in": "r²SCAN", "starting_structure": "a measured one from the Crystallography Open Database"}, "ground_state": {"method": "r²SCAN", "program": "our DFT code", "energy_above_hull_meV_per_atom": 0, "magnetic_order_without_4f_moments": "none"}, "notes_on_the_results": {"notes": ["The direction of the lowest principal value lies 19° from the normal to a and b.", "The conductivity would be 14% higher without four-phonon scattering, and unchanged in the relaxation-time approximation.", "Our own correction for the longest sound waves, which phono3py's mesh samples poorly, gives 13% of the conductivity.", "The grains' walls are taken to scatter every phonon. The conductivity in grains includes 0.29 W/(m K) of tunnelling, which was calculated again with the walls' scattering added to the modes' widths. The values by axis within one grain include tunnelling.", "Tunnelling isn't calculated again for the mean values without four-phonon scattering and with one isotope of each element, but is held at 0.29 W/(m K).", "By the fitted force constants, the lowest optical mode at Γ is 51 cm⁻¹, moving the atoms mostly along a, with 54% of its kinetic energy on Ba (48% on Ba2), 22% on Ho and 16% on Cl; and the lowest mode of the waves that double the cell, at q = (0, 0, 1/2), is 28 cm⁻¹, moving the atoms mostly along b, with 42% of its kinetic energy on Ba (39% on Ba1), 37% on Ho and 17% on O. Under 40 cm⁻¹ the fit can be off by tens of cm⁻¹, and can hide a weak instability. A mode can be low because its atoms are heavy, so these shares needn't show which atom is held most loosely.", "A separate calculation of its harmonic spectrum, by frozen waves, found no imaginary mode at its own wavevectors."]}, "run_times": {"this_property": ["Drawing of randomly displaced supercells: 2 s on 4 vCPUs (AMD EPYC).", "Our DFT code, r²SCAN single point, 68 runs: from 10 s (72 atoms, 4 k-points) to 40 s (120 atoms, 4 k-points) on 16 vCPUs, summing to 20 min.", "Our DFT code, r²SCAN single point, 6 runs (72 atoms): from 17 s (2 k-points) to 31 s (3 k-points) on 4 vCPUs (AMD EPYC), summing to 2.4 min.", "Our DFT code, r²SCAN DFPT permittivity and Born charges with their ground state (24 atoms, 24 k-points): 2.0 min on 16 vCPUs (AMD EPYC).", "phono3py and FourPhonon, phonon Boltzmann transport with three-phonon scattering and randomly sampled four-phonon processes, after a fit of force constants to given forces (24 atoms, 315 three-phonon q-points): 12 min on 16 vCPUs (AMD EPYC).", "Together these used 9.2 vCPU-hours."]}}